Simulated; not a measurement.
{"formula": "HfS1.744O0.256", "space_group": "P-3m1", "property": "random alloy", "of": {"alloy": "Hf(S1-xOx)2", "x": 0.128}, "method": {"name": "r²SCAN+rVV10 on a special quasirandom cell of 117 atoms, at 0 K and without the entropy of mixing; the gap is HSE06's without spin–orbit coupling, self-consistent on one k-point, plus what a dense mesh adds in the end members, and with degenerate band edges averaged", "program": "The DFT code, and icet 4.0 for the arrangement", "known_error": "In our tests on 150 semiconductors to which it gave 1 to 4 eV, HSE06 missed the measured gap by 0.3 eV on average, and was up to about 1 eV too narrow in ionic ones; in 15 alloys, mostly of tetrahedral semiconductors, its bowing was 0.2 eV off on average."}, "notes": ["A point with no name holds a band edge of an end member, and in the alloy may lie on a valley's slope.", "The distances are means over each shared site's 3 nearest atoms.", "The formation energy is relative to hcp Hf, orthorhombic S₈ and O₂ molecules.", "Coordinates of k are in the reciprocal axes of the conventional cell."], "values": {"band_gap_eV": 2.15, "band_gap_with_spin_orbit_eV": 2.14, "gap_type": "indirect", "valence_top_at": "near k = (0.07, 0.02, 0)", "conduction_bottom_at": "L", "least_direct_gap_at_the_points_calculated_eV": 3.11, "gaps_to_the_conduction_edge_at_other_points_eV": {"M": 2.28, "near k = (0, 0.29, 0.26)": 2.59}, "bowing_at_this_x_eV": 2.96, "end_members_gaps_in_this_structure_eV": {"HfS2": 1.86, "HfO2": 6.13}, "mixing_energy_meV_per_atom": 13.7, "interaction_parameter_eV_per_shared_site": 0.184, "formation_energy_eV_per_atom": -2.015, "density_g_per_cm3": 6.06, "volume_Å3_per_atom": 21.77, "volume_above_vegards_law_percent": 3.1, "mean_nearest_neighbour_distances_Å": {"Hf–S": 2.54, "Hf–O": 2.1}}, "structure": {"cell": {"a": 3.57, "c": 5.919}, "sites": [["Hf", "1a", 0, 0, 0], [{"S": 0.872, "O": 0.128}, "2d", "1/3", "2/3", 0.232]], "relaxed_in": "r²SCAN+rVV10", "starting_structure": "one between the relaxed HfS2 and HfO2, both begun in the structure of HfS2, which is a calculated one from the Materials Project"}, "ground_state": {"method": "r²SCAN+rVV10", "program": "dft", "energy_above_hull_meV_per_atom": 60}, "notes_on_the_results": {"notes": ["The bowing is of the gap from near k = (0.07, 0.02, 0) to L, which is 1.86 eV in HfS2 and 6.75 in HfO2.", "Among measured and predicted phases the hull is of HfS2 (P-3m1) and HfOS (P2_13), and lies 46 meV per atom below the end members in this structure, from which the mixing energy is taken.", "The structure is the supercell's average, in HfS2's symmetry, and the atoms lie up to 0.71 Å from its sites. A learned potential took the relaxation's first steps, and DFT finished it."]}, "run_times": {"this_property": ["r²SCAN+rVV10 single point, 2 runs (3 atoms): 5 s (144 k-points) and 11 s (196 k-points, spin-polarised) on 4 vCPUs.", "r²SCAN+rVV10 relaxation, 2 runs (3 atoms): 4 s (196 k-points, 6 steps) and 17 s (700 k-points, 5 steps) on 4 vCPUs.", "r²SCAN+rVV10 single point with band energies, 3 runs (3 atoms, 196 k-points): from 5 s (bands at 70 k-points) to 6 s (bands at 119 k-points) on 4 vCPUs (AMD EPYC), summing to 16 s.", "r²SCAN+rVV10+SOC single point with band energies (3 atoms, 144 k-points, bands at 11 k-points): 6 s on 4 vCPUs (AMD EPYC).", "The learned potential PET-MAD, first guess at the structure, which DFT may not use (3 atoms): 12 s on 4 vCPUs (Intel Xeon).", "r²SCAN+rVV10 single point, 4 runs (3 atoms): from 5 s (240 k-points, spin-polarised) to 9 s (312 k-points) on 4 vCPUs (AMD EPYC), summing to 27 s.", "r²SCAN+rVV10 relaxation, 4 runs (3 atoms): from 7 s (972 k-points, 2 steps) to 9 s (144 k-points, 6 steps) on 4 vCPUs (AMD EPYC), summing to 32 s.", "r²SCAN+rVV10 relaxation (117 atoms, 2×2×2 k-mesh, 7 steps): 4.6 min on 16 vCPUs (AMD EPYC).", "r²SCAN+rVV10 single point with band energies, 5 runs (3 atoms): from 5 s (39 k-points, bands at 10 k-points) to 9 s (240 k-points, bands at 194 k-points) on 4 vCPUs (AMD EPYC), summing to 32 s.", "r²SCAN+rVV10 single point with band energies (117 atoms, 1 k-point, bands at 25 k-points): 4.1 min on 16 vCPUs (AMD EPYC).", "The learned potential PET-MAD, relaxations of the shaken end members, with the choice of their supercell (117 atoms): 54 s on 4 vCPUs (AMD EPYC).", "HSE06 single point with band energies, 4 runs (3 atoms, bands at 10 k-points): from 7 s (144 k-points) to 17 s (39 k-points) on 16 vCPUs (AMD EPYC), summing to 52 s.", "icet and the learned potential PET-MAD, search for a special quasirandom structure, and its relaxation to start DFT from (117 atoms): 1.7 min on 4 vCPUs (AMD EPYC).", "r²SCAN+rVV10+SOC single point with band energies, 2 runs (3 atoms, 39 k-points, bands at 10 k-points): 8 to 10 s each on 4 vCPUs (AMD EPYC).", "HSE06 single point with unfolded bands (117 atoms, 1 k-point, bands at 7 k-points): 2.9 h on 32 vCPUs (AMD EPYC).", "Together these used 96 vCPU-hours.", "Of these, the runs added for a random alloy's supercell (methods run: r²SCAN+rVV10, a learned potential, HSE06, r²SCAN+rVV10+SOC) used 96 vCPU-hours.", "A calculation may also rest on runs that weren't added for it.", "Its runs, timed or not, include those on its pure end members."]}}